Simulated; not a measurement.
{"formula": "SrYAgTeSe2", "space_group": "Cmcm", "property": "band gap", "method": {"name": "HSE06, without phonons or spin–orbit coupling, but for the values that name the coupling", "program": "dft", "known_error": "In our tests on 80 compounds of Cu or Ag, HSE06 missed the measured gap by 0.35 eV on average, and was usually too narrow."}, "notes": ["The change that spin–orbit coupling makes to the gap is from HSE06 made self-consistent with it.", "Coordinates of k are in the reciprocal axes of the conventional cell."], "values": {"band_gap_eV": 1.75, "gap_type": "indirect", "valence_top_at": "Γ", "conduction_bottom_at": "zone-boundary point k = (0, 1, 0)", "least_direct_gap_eV": 1.8, "least_direct_gap_at": "zone-boundary point k = (0, 1, 0)", "band_gap_with_spin_orbit_eV": 1.6, "least_direct_gap_with_spin_orbit_eV": 1.67}, "structure": {"cell": {"a": 4.195, "b": 14.216, "c": 11.158}, "sites": [["Ag", "4c", 0, 0.4761, 0.25], ["Sr", "4c", 0, 0.7788, 0.25], ["Y", "4a", 0, 0, 0], ["Te", "4c", 0, 0.1014, 0.25], ["Se", "8f", 0, 0.3667, 0.0613]], "relaxed_in": "r²SCAN+rVV10", "starting_structure": "a calculated one from the Open Quantum Materials Database"}, "ground_state": {"method": "r²SCAN+rVV10", "program": "dft", "energy_above_hull_meV_per_atom": 77, "band_gap_eV": 1.35, "band_gap_with_spin_orbit_eV": 1.22, "magnetic_order": "none"}, "run_times": {"this_property": ["HSE06 single point with band energies (12 atoms, 81 k-points, bands at 5 k-points): 45 s on 16 vCPUs (AMD EPYC).", "HSE06 single point (12 atoms, 12 k-points): 14 s on 16 vCPUs (AMD EPYC).", "HSE06+SOC single point (12 atoms, 12 k-points): 50 s on 16 vCPUs (AMD EPYC).", "Together these used 29 vCPU-minutes."]}}